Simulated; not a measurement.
{"formula": "Gd2SiO4Te", "space_group": "Pbcm", "property": "lattice thermal conductivity", "of": {"temperature_K": 600}, "method": {"name": "the phonons' Boltzmann equation with three-phonon, four-phonon and isotope scattering but none by spins, and wave-like tunnelling between branches, on forces from r²SCAN", "program": "The DFT code, phono3py 4.13 and FourPhonon 1.3, with our own scripts for the force constants", "known_error": "In our test of r²SCAN near 300 K on 44 crystals that are bonded in three dimensions, it lay typically 13% above single crystals' measured values and 50% above polycrystals', and one in ten was off by a factor of 2. None of those was a metal or a magnet, or held hydrogen."}, "notes": ["The conductivity is a mean over directions, for the perfect lattice as it is at 0 K, whether or not that survives to this temperature.", "The force constants were fitted to the forces in 46 randomly displaced supercells, with Born charges found by perturbation theory with PBEsol, on the crystal as relaxed in that.", "The forces are those of the antiferromagnetic state that was calculated, at 0 K. Heat that the spins carry is left out, and so is their scattering of phonons. That scattering would lower the lattice's part, above all where the spins are disordered. In our test at 300 K, MnF₂, MnO and MnTe, and NiO and Fe₂O₃ with a U, came out at 0.7 to 1.4 times their measured conductivities, but Cr₂O₃ at 3.4 times.", "The strongest bonds set the cubic forces' share, which says little of a loosely held atom.", "The carriers' medians are weighted by the heat that each mode carries, and that of the free path needn't be the product of the other two. These medians follow whichever modes still carry the heat, so more scattering can raise them.", "Branches are counted from the lowest at each wavevector.", "The phonons' mesh has 147 wavevectors, and a listed mode's share of the heat is that of all its equivalent wavevectors together. The modes nearest Γ also stand for the longer waves that the mesh misses, so their shares, and those of the lowest frequencies, depend on the mesh.", "Tunnelling between branches is in the conductivity, and is left out of the shares of the heat and of the medians.", "An element's sites are numbered in the order in which the structure lists them.", "The heat capacity and the diffusivity too are the vibrations' alone.", "Wavevectors q are in the reciprocal axes of the conventional cell.", "The values leave out spin–orbit coupling.", "The remaining notes are on the crystal's structure and ground state.", "The gap in r²SCAN is typically 20 to 30% too narrow, by our tests.", "With spin–orbit coupling a gap in r²SCAN is usually too narrow, so it needn't be nearer the real one than the gap without.", "r²SCAN can choose the wrong magnetic order, or give one to a crystal that really has none."], "caution": "The crystal's structure or ground state is in some doubt; see the notes after the results.", "values": {"conductivity_W_per_m_K": 1.4, "conductivity_by_axis_W_per_m_K": {"a": 1.3, "b": 1.7, "c": 1.1}, "isotopically_pure_conductivity_W_per_m_K": 1.4, "conductivity_in_100_nm_grains_W_per_m_K": 1.3, "conductivity_by_axis_within_one_100_nm_grain_W_per_m_K": {"a": 1.2, "b": 1.6, "c": 1.0}, "frequency_below_which_heat_is_carried_in_100_nm_grains_cm-1": {"50%": 63, "90%": 293}, "percent_of_heat_by_the_lowest_three_branches_in_100_nm_grains": 38, "lattice_thermal_diffusivity_mm2_per_s": 0.56, "isochoric_heat_capacity_MJ_per_m3_K": 2.5, "heat_carriers": {"median_free_path_nm": 5.4, "median_speed_km_per_s": 1.9, "median_lifetime_ps": 3.3, "percent_of_heat_capacity_that_carries_half_the_heat": 1.4}, "frequency_below_which_heat_is_carried_cm-1": {"50%": 60, "90%": 272}, "percent_of_heat_by_frequency_cm-1": {"0 to 50": 41, "50 to 100": 35, "100 to 150": 9, "150 to 200": 3, "200 to 250": 2, "250 to 300": 2, "300 to 350": 1, "350 to 400": 0, "400 to 450": 2, "over 450": 5}, "percent_of_heat_by_branch": {"1": 15, "2": 19, "3": 8, "4": 9, "5": 4, "6": 2, "7 to 96": 42}, "modes_that_carry_the_most_heat": [{"branch": 4, "at": "q = (1/7, 0, 0)", "equivalent_wavevectors": 2, "frequency_cm-1": 41, "speed_km_per_s": 5.0, "lifetime_ps": 7.8, "percent_of_heat": 3.6}, {"branch": 3, "at": "q = (0, 1/7, 0)", "equivalent_wavevectors": 2, "frequency_cm-1": 34, "speed_km_per_s": 4.8, "lifetime_ps": 8.3, "percent_of_heat": 2.8}, {"branch": 2, "at": "q = (0, 1/7, 0)", "equivalent_wavevectors": 2, "frequency_cm-1": 19, "speed_km_per_s": 2.8, "lifetime_ps": 22, "percent_of_heat": 2.7}, {"branch": 1, "at": "q = (0, 1/7, 0)", "equivalent_wavevectors": 2, "frequency_cm-1": 18, "speed_km_per_s": 2.5, "lifetime_ps": 25, "percent_of_heat": 2.5}, {"branch": 9, "at": "q = (1/7, 1/7, 1/3)", "equivalent_wavevectors": 8, "frequency_cm-1": 70, "speed_km_per_s": 2.9, "lifetime_ps": 3.9, "percent_of_heat": 2.1}, {"branch": 2, "at": "q = (1/7, 0, 0)", "equivalent_wavevectors": 2, "frequency_cm-1": 22, "speed_km_per_s": 2.8, "lifetime_ps": 15, "percent_of_heat": 2.0}, {"branch": 2, "at": "q = (0, 0, 1/3)", "equivalent_wavevectors": 2, "frequency_cm-1": 27, "speed_km_per_s": 2.4, "lifetime_ps": 13, "percent_of_heat": 2.0}, {"branch": 4, "at": "q = (1/7, 1/7, 0)", "equivalent_wavevectors": 4, "frequency_cm-1": 52, "speed_km_per_s": 3.6, "lifetime_ps": 4.7, "percent_of_heat": 1.9}], "heat_capacity_weighted_anharmonic_linewidth_percent_of_frequency": 3.9, "cubic_forces_at_classical_thermal_displacements_percent_of_harmonic": 21, "four_phonon_percent_of_heat_carrying_phonons_scattering": 15, "tunnelling_percent_of_conductivity": 23}, "structure": {"cell": {"a": 6.189, "b": 7.077, "c": 11.11}, "sites": [["Gd", "4c", 0.1109, 0.25, 0], ["Gd", "4d", 0.3889, 0.5345, 0.25], ["Si", "4c", 0.6127, 0.25, 0], ["O", "8e", 0.2296, 0.5736, 0.034], ["O", "8e", 0.4483, 0.2342, 0.6164], ["Te", "4d", 0.0943, 0.911, 0.25]], "relaxed_in": "r²SCAN", "starting_structure": "a measured one from the Crystallography Open Database"}, "ground_state": {"method": "r²SCAN", "program": "dft", "energy_above_hull_meV_per_atom": 0, "magnetic_order": "antiferromagnetic"}, "notes_on_the_results": {"notes": ["The conductivity would be 15% higher without four-phonon scattering, and unchanged in the relaxation-time approximation.", "Our own correction for the longest sound waves, which phono3py's mesh samples poorly, gives 10% of the conductivity.", "The grains' walls are taken to scatter every phonon. The conductivity in grains includes 0.32 W/(m K) of tunnelling, which was calculated again with the walls' scattering added to the modes' widths. The values by axis within one grain include tunnelling.", "Tunnelling isn't calculated again for the mean values without four-phonon scattering and with one isotope of each element, but is held at 0.32 W/(m K).", "By the fitted force constants, the lowest optical mode at Γ is 39 cm⁻¹, with 86% of its kinetic energy on Gd (85% on Gd1); and the lowest mode of the waves that double the cell, at q = (0, 0, 1/2), is 38 cm⁻¹, moving the atoms mostly along b, with 60% of its kinetic energy on Gd (39% on Gd1 and 21% on Gd2) and 27% on Te. Under 40 cm⁻¹ the fit can be off by tens of cm⁻¹, and can hide a weak instability. A mode can be low because its atoms are heavy, so these shares needn't show which atom is held most loosely.", "A separate calculation of its harmonic spectrum, by frozen waves, found no imaginary mode at its own wavevectors.", "The remaining notes are on the crystal's structure and ground state.", "The ground state's band edges weren't searched for again with spin–orbit coupling, so its gap with that may be too wide."]}, "run_times": {"this_property": ["Drawing of randomly displaced supercells: 3 s on 4 vCPUs (AMD EPYC).", "r²SCAN single point, 50 runs (spin-polarised): from 58 s (96 atoms, 6 k-points) to 4.4 min (160 atoms, 8 k-points) on 16 vCPUs (AMD EPYC), summing to 98 min.", "PBEsol single point (32 atoms, 24 k-points, spin-polarised): 41 s on 4 vCPUs (AMD EPYC).", "PBEsol single point, 2 runs (32 atoms, spin-polarised): 37 s (90 k-points) and 52 s (128 k-points) on 16 vCPUs (AMD EPYC).", "PBEsol relaxation (32 atoms, 36 k-points, spin-polarised, 7 steps): 46 s on 16 vCPUs (AMD EPYC).", "PBEsol single point with band energies, 4 runs (32 atoms, 90 k-points, spin-polarised): from 36 s (bands at 5 k-points) to 98 s (bands at 72 k-points) on 16 vCPUs (AMD EPYC), summing to 3.9 min.", "PBEsol DFPT permittivity and Born charges with their ground state (32 atoms, 90 k-points, further k-points of its own for the field's response, spin-polarised): 6.3 min on 16 vCPUs (AMD EPYC).", "phono3py and FourPhonon, phonon Boltzmann transport with three-phonon scattering and randomly sampled four-phonon processes, after a fit of force constants to given forces (32 atoms, 147 three-phonon q-points): 6.2 min on 16 vCPUs (AMD EPYC).", "Together these used 31 vCPU-hours."]}}